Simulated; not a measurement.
{"formula": "Ba3Yb2O5Cl2", "space_group": "I4/mmm", "property": "effective masses", "method": {"name": "r²SCAN without spin–orbit coupling or phonons, as the bare bands' conductivity masses, averaged over each edge's carriers at 300 K", "program": "The DFT code and BoltzTraP2 26.3.1"}, "notes": ["A carrier's mass is the harmonic mean over directions.", "The distance to the next band is the least at one k-point, among the states within 0.1 eV of the edge.", "The masses are averaged over magnetic domains.", "Spin–orbit coupling on its heavy atoms can change the masses markedly.", "The moments are held in their order, which a real crystal may have lost at 300 K. Another order, even of nearly the same energy, can halve or double a heavy mass.", "Values are capped at 50 mₑ. A heavier mass is only rough, and the interpolation's noise can make it far too light.", "The remaining notes are on the crystal's structure and ground state.", "r²SCAN binds trivalent Yb too weakly, by about 0.6 eV for each Yb atom beyond its usual error, and divalent YbCl₂ by 0.4, in our tests against measurement. It also puts Yb's filled 4f levels too high, which narrows the gap of a compound of divalent Yb or closes it.", "Beside the open 4f shell of trivalent Ce, Eu or Yb, the gap in r²SCAN usually opens at the 4f levels, and was 4 to 8 times too narrow in our tests on five oxides.", "With spin–orbit coupling a gap in r²SCAN is usually too narrow, so it needn't be nearer the real one than the gap without.", "r²SCAN can choose the wrong magnetic order, or give one to a crystal that really has none."], "caution": "Some of these results are doubtful; see the notes after them.", "structure": {"cell": {"a": 4.361, "c": 24.844}, "sites": [["Ba", "2a", 0, 0, 0], ["Ba", "4e", 0, 0, 0.1611], ["Yb", "4e", 0, 0, 0.4158], ["O", "2b", 0, 0, 0.5], ["O", "8g", 0, 0.5, 0.0949], ["Cl", "4e", 0, 0, 0.2954]], "relaxed_in": "r²SCAN", "starting_structure": "a calculated one from the Open Quantum Materials Database"}, "values": {"electron_mass_mₑ": 34, "electron_masses_by_direction_mₑ": {"in the ab plane": 23, "along c": "over 50"}, "electron_density_of_states_mass_mₑ": 19, "effective_density_of_conduction_states_at_300_K_per_cm3": 2e+21, "distance_to_the_next_conduction_band_of_its_spin_eV": 0.0, "hole_mass_mₑ": 4.7, "hole_masses_by_direction_mₑ": {"in the ab plane": 3.1, "along c": "over 50"}, "hole_density_of_states_mass_mₑ": 5.0, "effective_density_of_valence_states_at_300_K_per_cm3": 2.8e+20, "distance_to_the_next_valence_band_of_its_spin_eV": 0.02}, "ground_state": {"method": "r²SCAN", "program": "dft", "energy_above_hull_meV_per_atom": 0, "magnetic_order": "antiferromagnetic", "kind_of_order_is_decided_in_this_method": false}, "notes_on_the_results": {"notes": ["Electrons: 23.1 mₑ in the ab plane and 1600 along c, with a harmonic mean of 34.4. Their density-of-states mass, with all bands and valleys, is 18.8 mₑ. At the edge's own wavevector, the next band of its spin lies 0.01 eV higher. Among the states within 0.1 eV of the edge, that vertical distance falls to zero.", "Holes: 3.15 mₑ in the ab plane and 870 along c, with a harmonic mean of 4.72. Their density-of-states mass, with all bands and valleys, is 4.99 mₑ. At the edge's own wavevector, the next band of its spin lies 0.04 eV lower. Among the states within 0.1 eV of the edge, that vertical distance falls to about 0.02 eV.", "The gap of these bands, 0.85 eV, is well under HSE06's, 4.91, so their edges may be other states than the real ones, or have other shapes.", "The magnetic cell is twice as large as the crystal's primitive cell. That folds the bands, so the next band can be the same one, brought from another wavevector.", "The remaining notes are on the crystal's structure and ground state.", "The magnetic order is undecided, since the lowest states are too close to rank with confidence.", "The gap depends on the order: in r²SCAN and on the same k-points, another state, with a net moment of 2.0 μB per formula unit, has a gap that is 0.27 eV narrower.", "In its magnetic order, a distortion strains the crystal by up to 0.2%, which is averaged out in the structure that is given."], "on_the_method": {"known_error": "We have no test on magnets or on bands as narrow as its electrons' and holes', whose masses depend strongly on the functional, and whose real carriers often hop as small polarons."}}, "run_times": {"this_property": ["r²SCAN single point with band energies, 7 runs (24 atoms, 72 k-points, spin-polarised): from 72 s (bands at 1 k-point) to 2.4 min (bands at 160 k-points) on 16 vCPUs, summing to 13 min.", "BoltzTraP2, band interpolation and Boltzmann transport (24 atoms, 12 bands, 76 irreducible k-points): 4 s on 4 vCPUs (AMD EPYC).", "Together these used 3.5 vCPU-hours."]}}